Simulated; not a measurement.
{"formula": "BaTi2O5", "space_group": "C2", "property": "lattice thermal conductivity", "of": {"temperature_K": 300}, "method": {"name": "the phonons' Boltzmann equation with three-phonon, four-phonon and isotope scattering, and wave-like tunnelling between branches, on forces from r²SCAN", "program": "The DFT code, phono3py 4.13 and FourPhonon 1.3, with our own scripts for the force constants", "known_error": "In our test of r²SCAN near 300 K on 44 crystals that are bonded in three dimensions, it lay typically 13% above single crystals' measured values and 50% above polycrystals', and one in ten was off by a factor of 2."}, "notes": ["The conductivity is a mean over directions, for the perfect lattice as it is at 0 K, whether or not that survives to this temperature.", "The force constants were fitted to the forces in 142 randomly displaced supercells, with Born charges found by perturbation theory with r²SCAN.", "The strongest bonds set the cubic forces' share, which says little of a loosely held atom.", "The carriers' medians are weighted by the heat that each mode carries, and that of the free path needn't be the product of the other two. These medians follow whichever modes still carry the heat, so more scattering can raise them.", "Branches are counted from the lowest at each wavevector.", "The phonons' mesh has 270 wavevectors, and a listed mode's share of the heat is that of all its equivalent wavevectors together. The modes nearest Γ also stand for the longer waves that the mesh misses, so their shares, and those of the lowest frequencies, depend on the mesh.", "Tunnelling between branches is in the conductivity, and is left out of the shares of the heat and of the medians.", "The grains' walls are taken to scatter every phonon. The values by axis within one grain have the bulk crystal's tunnelling.", "An element's sites are numbered in the order in which the structure lists them.", "Wavevectors q are in the reciprocal axes of the conventional cell.", "The remaining notes are on the crystal's structure and ground state.", "The gap in r²SCAN is typically 20 to 30% too narrow, by our tests."], "values": {"conductivity_W_per_m_K": 2.8, "conductivity_by_axis_W_per_m_K": {"a": 2.8, "b": 3.1, "c": 2.5}, "principal_conductivities_W_per_m_K": [2.3, 2.8, 3.1], "isotopically_pure_conductivity_W_per_m_K": 2.8, "conductivity_in_100_nm_grains_W_per_m_K": 2.2, "conductivity_by_axis_within_one_100_nm_grain_W_per_m_K": {"a": 2.0, "b": 2.6, "c": 1.9}, "frequency_below_which_heat_is_carried_in_100_nm_grains_cm-1": {"50%": 61, "90%": 361}, "percent_of_heat_by_the_lowest_three_branches_in_100_nm_grains": 59, "lattice_thermal_diffusivity_mm2_per_s": 1.1, "isochoric_heat_capacity_MJ_per_m3_K": 2.5, "heat_carriers": {"median_free_path_nm": 30, "median_speed_km_per_s": 3.3, "median_lifetime_ps": 8.8, "percent_of_heat_capacity_that_carries_half_the_heat": 0.36}, "frequency_below_which_heat_is_carried_cm-1": {"50%": 54, "90%": 307}, "percent_of_heat_by_frequency_cm-1": {"0 to 50": 45, "50 to 100": 31, "100 to 150": 5, "150 to 200": 4, "200 to 250": 3, "250 to 300": 2, "300 to 350": 2, "350 to 400": 2, "400 to 450": 1, "over 450": 4}, "percent_of_heat_by_branch": {"1": 23, "2": 32, "3": 15, "4": 2, "5": 1, "6": 1, "7 to 72": 25}, "modes_that_carry_the_most_heat": [{"branch": 3, "at": "q = (1/3, 0, 0)", "equivalent_wavevectors": 2, "frequency_cm-1": 46, "speed_km_per_s": 6.1, "lifetime_ps": 14, "percent_of_heat": 3.9}, {"branch": 2, "at": "q = (1/3, 0, 0)", "equivalent_wavevectors": 2, "frequency_cm-1": 27, "speed_km_per_s": 3.7, "lifetime_ps": 39, "percent_of_heat": 3.8}, {"branch": 1, "at": "q = (0, 1/9, 0)", "equivalent_wavevectors": 2, "frequency_cm-1": 35, "speed_km_per_s": 3.4, "lifetime_ps": 28, "percent_of_heat": 3.6}, {"branch": 2, "at": "q = (0, 0, 1/5)", "equivalent_wavevectors": 2, "frequency_cm-1": 31, "speed_km_per_s": 4.0, "lifetime_ps": 29, "percent_of_heat": 3.5}, {"branch": 2, "at": "q = (1/3, 0, −1/5)", "equivalent_wavevectors": 2, "frequency_cm-1": 38, "speed_km_per_s": 4.2, "lifetime_ps": 25, "percent_of_heat": 3.4}, {"branch": 3, "at": "q = (1/3, 0, −1/5)", "equivalent_wavevectors": 2, "frequency_cm-1": 55, "speed_km_per_s": 5.5, "lifetime_ps": 14, "percent_of_heat": 3.3}, {"branch": 2, "at": "q = (0, 1/9, 1/5)", "equivalent_wavevectors": 4, "frequency_cm-1": 45, "speed_km_per_s": 3.4, "lifetime_ps": 14, "percent_of_heat": 2.7}, {"branch": 2, "at": "q = (0, 1/9, 0)", "equivalent_wavevectors": 2, "frequency_cm-1": 41, "speed_km_per_s": 4.0, "lifetime_ps": 15, "percent_of_heat": 2.6}], "heat_capacity_weighted_anharmonic_linewidth_percent_of_frequency": 3.6, "cubic_forces_at_classical_thermal_displacements_percent_of_harmonic": 15, "four_phonon_percent_of_heat_carrying_phonons_scattering": 10, "tunnelling_percent_of_conductivity": 25}, "measured": ["Measured: thermal conductivity 0.0302 W/(cm K) (328.3 K).", "Measured: thermal conductivity 0.0302 W/(cm K), or 3.02 W/(m K) (328.3 K)."], "structure": {"cell": {"a": 16.902, "b": 3.926, "c": 9.475, "beta": 102.98}, "sites": [["Ba", "2a", 0, 0, 0], ["Ba", "4c", 0.1317, 0.9979, 0.4836], ["Ti", "4c", 0.0387, 0.4714, 0.7095], ["Ti", "4c", 0.1665, 0.5054, 0.1955], ["Ti", "4c", 0.2064, 0.5098, 0.8729], ["O", "2b", 0, 0.51, 0.5], ["O", "4c", 0.035, 0.0162, 0.7093], ["O", "4c", 0.0577, 0.5111, 0.2111], ["O", "4c", 0.1084, 0.5051, 0.9263], ["O", "4c", 0.1525, 0.5059, 0.6858], ["O", "4c", 0.1753, 0.0065, 0.1627], ["O", "4c", 0.2109, 0.5032, 0.3776], ["O", "4c", 0.2352, 0.0073, 0.8991]], "relaxed_in": "r²SCAN", "starting_structure": "a measured one from the Crystallography Open Database"}, "ground_state": {"method": "r²SCAN", "program": "dft", "energy_above_hull_meV_per_atom": 5, "magnetic_order": "none"}, "notes_on_the_results": {"notes": ["The direction of the lowest principal value lies 18° from the normal to a and b.", "The conductivity would be 8% higher without four-phonon scattering, and unchanged in the relaxation-time approximation.", "Our own correction for the longest sound waves, which phono3py's mesh samples poorly, gives 14% of the conductivity.", "Tunnelling isn't calculated again for the mean values without four-phonon scattering, with one isotope of each element and in grains, but is held at 0.70 W/(m K).", "By the fitted force constants, the lowest optical mode at Γ is 74 cm⁻¹, with 84% of its kinetic energy on Ba (66% on Ba1 and 18% on Ba2) and 12% on Ti; and the lowest mode of the waves that double the cell, at the zone-boundary point q = (1, 0, 0), is 55 cm⁻¹, moving the atoms mostly along c, with 70% of its kinetic energy on Ba (48% on Ba1 and 23% on Ba2) and 25% on Ti (22% on Ti1).", "A separate calculation of its harmonic spectrum, by frozen waves, found no imaginary mode at its own wavevectors."]}, "run_times": {"this_property": ["Drawing of randomly displaced supercells: 4 s on 4 vCPUs (Intel Xeon).", "r²SCAN single point, 146 runs: from 7 s (72 atoms, 4 k-points) to 57 s (120 atoms, 2×2×2 k-mesh) on 16 vCPUs, summing to 42 min.", "r²SCAN DFPT permittivity and Born charges with their ground state (24 atoms, 36 k-points, further k-points of its own for the field's response): 31 s on 16 vCPUs (AMD EPYC).", "phono3py and FourPhonon, phonon Boltzmann transport with three-phonon scattering and randomly sampled four-phonon processes, after a fit of force constants to given forces (24 atoms, 270 three-phonon q-points): 18 min on 16 vCPUs (Intel Xeon).", "Together these used 16 vCPU-hours."]}}